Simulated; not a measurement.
{"formula": "MgZrSb2", "space_group": "P-3m1", "property": "band gap", "method": {"name": "HSE06, without phonons or spin–orbit coupling, but for the values that name the coupling", "program": "dft", "known_error": "In our tests HSE06 closed several narrow gaps, of up to 0.3 eV, and an optical one of 0.75 eV. A zero can also be false where the real crystal has a lower symmetry."}, "structure": {"cell": {"a": 4.112, "c": 6.915}, "sites": [["Mg", "1a", 0, 0, 0], ["Zr", "1b", 0, 0, 0.5], ["Sb", "2d", "1/3", "2/3", 0.2497]], "relaxed_in": "r²SCAN+rVV10", "starting_structure": "a calculated one from the Alexandria database"}, "values": {"band_gap_eV": 0.0, "band_gap_with_spin_orbit_eV": 0.0}, "ground_state": {"method": "r²SCAN+rVV10", "program": "dft", "energy_above_hull_meV_per_atom": 12, "band_gap_eV": 0.0, "band_gap_with_spin_orbit_eV": 0.0, "magnetic_order": "none"}, "notes_on_the_results": {"notes": ["When HSE06 is made self-consistent with spin–orbit coupling, there is still no gap."]}, "run_times": {"this_property": ["HSE06 single point with band energies (4 atoms, 196 k-points, bands at 5 k-points): 18 s on 16 vCPUs (AMD EPYC).", "r²SCAN+SOC single point with band energies (4 atoms, 320 k-points, with a search for the band edges over many further k-points): 6 s on 16 vCPUs (Intel Xeon).", "HSE06+SOC single point with band energies (4 atoms, 196 k-points, bands at 1 k-point): 71 s on 16 vCPUs (AMD EPYC).", "r²SCAN single point, 2 runs (4 atoms): 5 s (144 k-points) and 17 s (2,560 k-points) on 4 vCPUs (AMD EPYC).", "r²SCAN single point with band energies (4 atoms, 450 k-points, bands at 258 k-points): 14 s on 4 vCPUs (AMD EPYC).", "Together these used 28 vCPU-minutes."]}}